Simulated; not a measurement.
{"material": "amorphous SiO₂/largely crystalline HfO₂ with an oxide layer of 75% Ca and 25% Nb", "family": "dipole layers between amorphous silica and largely crystalline hafnia", "design": {"dopant": "Nb", "codopant": "Ca", "share": 75}, "added_cations_1e14_per_cm2": {"Ca": 5.44, "Nb": 1.81}, "method": "Learned potentials made this structure. NEP89 quenched the two films, and PET-MAD relaxed them, and then, with every mass set to 25 u, melted the middle of the stack at 5000 K, held it at 3200 K for 4.5 ps, cooled it to 1400 K in 9 ps and then to 100 K, and relaxed it. r²SCAN at 500 eV (PAW, Γ point, dipole correction) then relaxed it for up to 12 steps, towards 0.12 eV/Å. Atoms tagged 0 stayed where the potentials put them, and those tagged 2 moved as one body. The undoped stacks' and crystalline oxides' values were calculated beforehand in the DFT code, with the same PAW files. A threshold shift is the vacuum step of a blank, which is the same stack with a layer of HfO₂, less this stack's.", "check_against_measurements": "This method missed its check: for six elements, differences between mean shifts were 0.32 V off, where 0.25 was allowed and predicting no change gives 0.44. That supports a large change's direction, and not its size. The other quantities are unchecked. No measured shift was compared for Ca. No measured shift was compared for Nb.", "limits": "There is no silicon channel, gate metal or fixed charge, and the layer was put at the interface by hand. The potentials have no explicit long-range electrostatics. PET-MAD's energies favour large dipoles more than r²SCAN's do, so it probably exaggerates differences between layers. The slab's free faces can set its gap. The melt's height is fixed by an assumed volume for each oxide, which the added thickness mostly repeats.", "note": "This is one small glass. Its step scatters from glass to glass by 0.6 to 1.2 V, depending on the layer, so only the mean of many is a prediction. A state's shares are as the DFT code divides it among the atoms, and another division would give other shares.", "zero_of_the_shifts": "The blank only adds HfO₂ to HfO₂, which should shift nothing, yet its vacuum step lies 0.26 ± 0.05 V from that of the stack with no layer, for an unknown cause. So the zero of these shifts is unsure by about that much, and those from the blank were mostly more negative than the measured ones.", "threshold_shift_of_all_cells_V": {"mean": -0.777, "standard_error": 0.077, "cells": 128, "mean_from_the_stack_with_no_layer": -0.513}, "r2SCAN": {"vacuum_step_hafnia_less_silica_eV": -0.212, "slab_gap_eV": 4.158, "highest_filled_state_shares": {"O": 0.95, "Si": 0.0, "Hf": 0.03, "Ca": 0.02, "Nb": 0.0}, "lowest_empty_state_shares": {"O": 0.69, "Si": 0.25, "Hf": 0.01, "Ca": 0.05, "Nb": 0.0}, "threshold_shift_V": -1.613, "largest_force_left_eV_per_angstrom": 0.189, "dopants": {"Ca": {"effective_coordination_number": 4.83, "oxygen_bond_angstrom": 2.329, "share_of_its_oxygens_on_Si": 0.54, "share_of_its_oxygens_on_Hf": 0.5}, "Nb": {"effective_coordination_number": 4.55, "oxygen_bond_angstrom": 1.909, "share_of_its_oxygens_on_Si": 0.0, "share_of_its_oxygens_on_Hf": 0.91}}, "Si_O_Si_bridges": 44, "oxygens_on_one_Si": 8, "O_O_bonds": 0}, "structure_from_the_learned_potentials": {"cell_angstrom": [10.5, 10.5, 29.0], "elements": "O Si O O O O O O Si Si O O O Si O O O Si O O Si O O O Si Si O Si Si Si Si O O O O O O Si Si O Si O Si O O O O O Si Si O O O Si O O O Si O O Si O Si O O Si Si O O O O O Hf O O O Hf O O O O O O O O O Hf O Hf O O O O O O O Hf O O O O O Hf O Hf O O O Hf O Hf Hf Hf O O O Hf O Hf Hf O O O Hf Hf O Hf O Hf O O Hf O O O Hf O Hf Hf Hf O Hf O O O O Ca O Nb Ca O Ca O O O O O O Nb O Ca Ca Ca", "tags": "1100001100011111010100011011000110001000100101011100010010010101011010002121112222112222121221221112211112122222121211112112212221221111121221111111111111111111111", "positions_angstrom": [[0.836, 6.92, 10.011], [0.809, 1.113, 9.402], [7.84, 9.416, 5.76], [8.157, 5.403, 7.549], [1.144, 0.239, 6.006], [3.814, 4.537, 5.747], [6.866, 0.754, 9.766], [4.706, 9.952, 10.335], [5.002, 1.686, 6.282], [2.759, 5.348, 6.71], [5.724, 2.92, 5.536], [5.245, 0.483, 14.94], [6.665, 8.365, 10.168], [4.459, 9.251, 11.786], [6.966, 6.643, 12.197], [1.368, 4.639, 11.014], [7.448, 3.324, 9.057], [0.138, 5.576, 10.63], [1.737, 1.59, 8.128], [5.288, 3.981, 13.026], [8.158, 5.497, 5.921], [0.932, 2.723, 5.808], [3.029, 6.828, 6.128], [9.369, 4.95, 9.891], [0.095, 7.828, 11.179], [9.995, 9.21, 8.812], [9.614, 8.783, 10.336], [1.053, 3.179, 11.819], [6.322, 9.556, 6.326], [4.019, 7.942, 6.744], [8.679, 4.283, 8.599], [5.432, 5.834, 10.074], [9.977, 6.47, 11.907], [1.177, 5.092, 6.608], [6.14, 9.698, 7.944], [0.122, 8.522, 5.763], [10.262, 3.478, 12.723], [4.744, 5.787, 8.606], [5.435, 4.437, 5.99], [9.903, 0.354, 8.861], [6.011, 7.102, 11.03], [5.652, 0.36, 5.665], [0.051, 3.935, 6.386], [5.403, 2.843, 10.466], [9.838, 3.474, 7.781], [2.509, 3.012, 12.462], [8.956, 8.503, 7.799], [1.577, 0.004, 10.353], [1.596, 10.18, 11.958], [6.267, 2.208, 9.222], [4.578, 7.365, 8.18], [5.369, 8.294, 5.912], [9.338, 4.465, 5.432], [6.125, 0.344, 13.587], [8.583, 6.984, 5.521], [2.973, 9.179, 6.653], [0.484, 2.282, 10.493], [1.333, 9.26, 6.61], [5.412, 1.902, 7.827], [7.549, 3.028, 12.142], [9.041, 8.372, 6.178], [3.154, 9.949, 12.44], [1.845, 1.586, 6.509], [5.654, 9.414, 12.871], [5.596, 4.886, 7.553], [5.97, 2.875, 12.035], [6.129, 9.788, 9.542], [3.397, 1.702, 6.099], [0.985, 8.671, 12.178], [3.217, 5.222, 8.292], [0.969, 8.95, 8.167], [6.674, 5.241, 5.292], [6.421, 7.754, 23.282], [9.022, 2.436, 20.08], [10.377, 6.015, 23.655], [8.713, 7.597, 17.727], [7.633, 2.433, 17.452], [3.687, 2.935, 15.656], [2.319, 9.512, 23.702], [5.124, 9.503, 23.651], [2.637, 4.256, 21.878], [10.418, 4.267, 21.692], [3.913, 9.482, 20.067], [7.965, 6.1, 15.173], [2.319, 6.006, 23.696], [7.893, 0.757, 21.891], [6.419, 0.754, 23.278], [7.565, 9.508, 23.708], [7.543, 5.93, 17.062], [10.424, 0.758, 21.695], [9.197, 0.899, 17.62], [10.369, 2.519, 23.646], [2.643, 0.756, 21.887], [7.695, 0.236, 13.598], [5.174, 7.748, 21.693], [7.896, 7.761, 21.897], [10.309, 0.923, 19.364], [4.032, 7.589, 18.111], [6.847, 3.243, 15.828], [5.167, 4.253, 21.686], [2.313, 2.51, 23.697], [3.935, 0.349, 17.884], [5.136, 0.601, 19.508], [9.421, 9.517, 20.026], [9.866, 4.197, 19.42], [10.426, 7.772, 21.702], [5.787, 8.132, 15.777], [7.89, 4.262, 21.885], [3.757, 6.005, 22.169], [7.56, 2.508, 23.697], [9.008, 6.011, 22.181], [1.17, 4.26, 23.275], [5.44, 9.951, 16.656], [5.172, 0.75, 21.69], [0.39, 9.116, 17.792], [5.122, 5.999, 23.647], [5.36, 7.715, 19.604], [4.201, 2.426, 19.972], [2.486, 9.316, 18.191], [4.085, 7.116, 15.955], [5.118, 2.506, 23.644], [8.713, 4.374, 17.711], [2.326, 6.34, 16.751], [1.175, 7.761, 23.285], [1.17, 0.76, 23.28], [3.947, 6.078, 20.132], [3.759, 9.507, 22.174], [7.565, 6.004, 23.706], [9.003, 2.512, 22.172], [6.156, 9.336, 18.823], [10.375, 9.519, 23.666], [3.754, 2.507, 22.167], [3.578, 4.417, 18.312], [3.978, 5.829, 14.421], [6.225, 1.114, 17.824], [5.096, 4.139, 15.18], [5.506, 5.578, 16.572], [6.415, 4.255, 23.274], [10.202, 7.752, 19.449], [9.012, 9.511, 22.186], [2.644, 7.759, 21.89], [5.173, 4.342, 19.567], [7.451, 9.871, 16.292], [9.168, 6.094, 20.093], [6.377, 6.096, 19.038], [9.617, 8.868, 15.181], [9.166, 1.479, 12.512], [0.629, 2.798, 18.759], [2.558, 6.044, 18.536], [3.156, 1.497, 13.993], [1.751, 7.764, 19.365], [2.702, 2.368, 17.965], [6.665, 3.332, 18.921], [3.322, 9.064, 16.23], [1.69, 0.463, 19.023], [0.924, 0.768, 12.88], [4.481, 7.625, 11.557], [5.396, 1.46, 12.644], [9.151, 9.34, 16.809], [0.844, 5.491, 18.918], [8.374, 4.976, 13.138], [7.504, 8.189, 14.249], [3.492, 5.161, 12.344]]}, "structure_after_r2SCAN": {"cell_angstrom": [10.5, 10.5, 29.0], "elements": "O Si O O O O O O Si Si O O O Si O O O Si O O Si O O O Si Si O Si Si Si Si O O O O O O Si Si O Si O Si O O O O O Si Si O O O Si O O O Si O O Si O Si O O Si Si O O O O O Hf O O O Hf O O O O O O O O O Hf O Hf O O O O O O O Hf O O O O O Hf O Hf O O O Hf O Hf Hf Hf O O O Hf O Hf Hf O O O Hf Hf O Hf O Hf O O Hf O O O Hf O Hf Hf Hf O Hf O O O O Ca O Nb Ca O Ca O O O O O O Nb O Ca Ca Ca", "tags": "1100001100011111010100011011000110001000100101011100010010010101011010002121112222112222121221221112211112122222121211112112212221221111121221111111111111111111111", "positions_angstrom": [[0.762, 6.908, 10.0], [0.797, 1.106, 9.391], [7.84, 9.416, 5.76], [8.157, 5.403, 7.549], [1.144, 0.239, 6.006], [3.814, 4.537, 5.747], [6.855, 0.764, 9.769], [4.653, 9.965, 10.236], [5.002, 1.686, 6.282], [2.759, 5.348, 6.71], [5.724, 2.92, 5.536], [4.996, 0.512, 14.762], [6.653, 8.378, 10.13], [4.462, 9.311, 11.718], [6.963, 6.633, 12.124], [1.289, 4.617, 10.948], [7.448, 3.324, 9.057], [0.065, 5.575, 10.643], [1.737, 1.59, 8.128], [5.224, 4.113, 12.795], [8.158, 5.497, 5.921], [0.932, 2.723, 5.808], [3.029, 6.828, 6.128], [9.299, 4.964, 9.9], [0.045, 7.812, 11.19], [9.995, 9.21, 8.812], [9.601, 8.802, 10.34], [0.992, 3.156, 11.754], [6.322, 9.556, 6.326], [4.019, 7.942, 6.744], [8.679, 4.283, 8.599], [5.396, 5.842, 10.074], [9.921, 6.465, 11.915], [1.177, 5.092, 6.608], [6.14, 9.698, 7.944], [0.122, 8.522, 5.763], [10.219, 3.454, 12.676], [4.744, 5.787, 8.606], [5.435, 4.437, 5.99], [9.903, 0.354, 8.861], [5.994, 7.124, 10.994], [5.652, 0.36, 5.665], [0.051, 3.935, 6.386], [5.329, 2.883, 10.355], [9.838, 3.474, 7.781], [2.473, 2.939, 12.289], [8.956, 8.503, 7.799], [1.569, -0.007, 10.318], [1.567, 10.141, 11.914], [6.264, 2.214, 9.204], [4.578, 7.365, 8.18], [5.369, 8.294, 5.912], [9.338, 4.465, 5.432], [6.035, 0.491, 13.528], [8.583, 6.984, 5.521], [2.973, 9.179, 6.653], [0.412, 2.27, 10.442], [1.333, 9.26, 6.61], [5.412, 1.902, 7.827], [7.486, 3.039, 11.996], [9.041, 8.372, 6.178], [3.136, 9.95, 12.376], [1.845, 1.586, 6.509], [5.738, 9.58, 12.678], [5.596, 4.886, 7.553], [5.903, 2.938, 11.918], [6.112, 9.807, 9.531], [3.397, 1.702, 6.099], [1.005, 8.622, 12.143], [3.217, 5.222, 8.292], [0.969, 8.95, 8.167], [6.674, 5.241, 5.292], [5.88, 7.619, 22.85], [8.436, 2.291, 19.602], [9.836, 5.88, 23.223], [8.313, 7.397, 17.39], [7.229, 2.332, 16.991], [3.4, 2.908, 15.408], [1.778, 9.377, 23.27], [4.583, 9.368, 23.219], [2.097, 4.121, 21.446], [9.877, 4.132, 21.26], [3.391, 9.357, 19.638], [7.487, 5.941, 15.055], [1.779, 5.871, 23.264], [7.352, 0.622, 21.459], [5.878, 0.62, 22.846], [7.024, 9.373, 23.276], [7.112, 5.679, 16.958], [9.883, 0.623, 21.263], [8.79, 0.732, 17.165], [9.828, 2.384, 23.214], [2.102, 0.622, 21.455], [7.582, 0.554, 13.715], [4.633, 7.613, 21.261], [7.355, 7.626, 21.465], [9.81, 0.775, 18.977], [3.521, 7.448, 17.672], [6.528, 3.108, 15.333], [4.626, 4.118, 21.253], [1.772, 2.376, 23.265], [3.485, 0.286, 17.482], [4.665, 0.475, 19.099], [8.91, 9.377, 19.584], [9.438, 4.039, 19.073], [9.885, 7.638, 21.27], [5.102, 8.152, 15.082], [7.349, 4.128, 21.453], [3.217, 5.87, 21.736], [7.02, 2.373, 23.265], [8.467, 5.876, 21.749], [0.629, 4.125, 22.843], [4.959, 9.764, 16.318], [4.632, 0.615, 21.258], [-0.059, 8.95, 17.404], [4.582, 5.864, 23.215], [4.794, 7.607, 19.21], [3.8, 2.34, 19.51], [2.01, 9.212, 17.804], [3.59, 7.006, 15.544], [4.578, 2.371, 23.212], [8.423, 4.13, 17.304], [1.762, 6.282, 16.288], [0.635, 7.626, 22.853], [0.629, 0.625, 22.848], [3.414, 5.947, 19.689], [3.218, 9.372, 21.742], [7.024, 5.869, 23.274], [8.462, 2.377, 21.74], [5.591, 9.188, 18.36], [9.834, 9.384, 23.234], [3.213, 2.372, 21.735], [3.025, 4.321, 17.885], [3.538, 5.679, 14.064], [5.886, 1.027, 17.58], [4.78, 4.124, 14.895], [5.036, 5.594, 16.246], [5.875, 4.12, 22.841], [9.722, 7.58, 19.041], [8.471, 9.376, 21.754], [2.103, 7.624, 21.458], [4.621, 4.261, 19.106], [6.955, 9.475, 16.029], [8.633, 5.927, 19.669], [5.903, 6.062, 18.751], [9.208, 8.755, 14.807], [9.091, 1.492, 12.478], [0.232, 2.655, 18.547], [2.012, 5.956, 18.062], [2.968, 1.422, 13.874], [1.285, 7.641, 18.964], [2.232, 2.247, 17.583], [6.089, 3.615, 18.021], [2.824, 9.008, 15.883], [1.186, 0.338, 18.602], [0.845, 0.704, 12.825], [4.5, 7.682, 11.534], [5.288, 1.567, 12.551], [8.745, 9.19, 16.444], [0.29, 5.437, 18.469], [8.224, 4.897, 13.168], [7.088, 7.976, 14.079], [3.408, 5.109, 11.982]]}, "run_times": ["melt and quench of 2 cells with the learned potential PET-MAD, 64 runs (163 atoms): 3,437 to 7,328 s each on 4 vCPUs (AMD EPYC).", "r²SCAN relaxation, 128 runs (163 atoms): 124 to 927 s each on 16 vCPUs (AMD EPYC, Intel Xeon).", "HSE06 single point, 4 runs (163 atoms): 582 to 1,084 s each on 16 vCPUs (AMD EPYC, Intel Xeon)."]}